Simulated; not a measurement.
{"formula": "Sc4Mg3Pd", "space_group": "P4/mmm", "property": "magnetic moments under pressure", "method": {"name": "r²SCAN, from cells of slightly less and more volume with the shape and atoms relaxed, at 0 K", "program": "dft", "known_error": "In our tests of r²SCAN on three strongly magnetic metals, the net moment's fall with pressure was within 12% of the measured one in two of them, but three times too small in YFe₂, and in 29 crystals whose d ln m/d ln V was 1 or more, another meta-GGA found no magnetic order in half, and typically differed by a factor of two in the rest."}, "caution": "The crystal's structure or ground state is in some doubt; see the notes after the results.", "structure": {"cell": {"a": 3.441, "c": 14.71}, "sites": [["Sc", "2g", 0, 0, 0.1326], ["Sc", "2g", 0, 0, 0.3956], ["Mg", "1c", 0.5, 0.5, 0], ["Mg", "2h", 0.5, 0.5, 0.2618], ["Pd", "1d", 0.5, 0.5, 0.5]], "relaxed_in": "r²SCAN", "starting_structure": "a calculated one from the Alexandria database"}, "values": {"log_moment_slope_with_log_volume": 2.04, "hydrostatic_bulk_modulus_GPa": 57.8}, "ground_state": {"method": "r²SCAN", "program": "dft", "energy_above_hull_meV_per_atom": 25, "magnetic_order": "antiferromagnetic", "kind_of_order_is_decided_in_this_method": false}, "notes_on_the_results": {"notes": ["With 2% less and more volume (steps of 0.02 in ln V), and the shape and atoms relaxed, in the same magnetic order, the pressure changes by +1.21 and −1.10 GPa, which is a bulk modulus of 57.8 GPa. Each 1% of volume changes a by 0.15% and c by 0.70%.", "The integral of the spin density's size, which is 0.12 μB per atom, changes by −4.13% when squeezed and by +4.03% when stretched, so d ln m/d ln V is 2.04.", "The remaining notes are on the crystal's structure and ground state.", "The magnetic order is undecided, since the lowest states are too close to rank with confidence. DFT often gives a metal weak moments that the real one lacks, so this one's may not be real."]}, "run_times": {"this_property": ["r²SCAN relaxation in a fixed cell, 7 runs (8 atoms, 512 k-points, spin-polarised): from 16 s (1 step) to 89 s (4 steps) on 16 vCPUs, summing to 4.2 min."]}}